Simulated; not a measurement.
{"formula": "C2H2Cs2N10", "space_group": "P2_12_12_1", "property": "electric field gradients and quadrupole couplings", "method": {"name": "r²SCAN+rVV10", "program": "dft", "known_error": "In our tests on 74 crystals, 83 quadrupole couplings of various elements lay typically 10% from the measured ones, and within 25% four times in five, though small ones can be far off."}, "notes": ["The gradients are for atoms at rest. Vzz is the tensor's principal value of largest size. A coupling is the size of eQVzz/h, for the isotope's tabulated quadrupole moment Q (Stone, IAEA, INDC(NDS)-0833, 2021). A site's number counts its element's sites in the structure's order.", "Our tests had no ²H, and no ¹⁴N in a molecule. Where water or a CH₃, NH₃ or NH₄ group turns, a measured coupling is an average, and can be far smaller.", "The remaining notes are on the crystal's structure and ground state.", "The gap in r²SCAN+rVV10 is typically 20 to 30% too narrow, by our tests."], "caution": "Some of these results are doubtful; see the notes after them.", "values": {"sites": {"Cs1": {"Vzz_1e21_V_per_m2": 5.04, "asymmetry": 0.31, "isotope": "133Cs", "quadrupole_coupling_size_MHz": 0.418, "highest_NQR_line_MHz": 0.089}, "Cs2": {"Vzz_1e21_V_per_m2": -7.91, "asymmetry": 0.36, "isotope": "133Cs", "quadrupole_coupling_size_MHz": 0.656, "highest_NQR_line_MHz": 0.139}, "C1": {"Vzz_1e21_V_per_m2": 1.26, "asymmetry": 0.51}, "C2": {"Vzz_1e21_V_per_m2": 1.39, "asymmetry": 0.37}, "N1": {"Vzz_1e21_V_per_m2": -12.3, "asymmetry": 0.6, "Vzz_axis": "at 70° to the line to its nearest atom, an H", "isotope": "14N", "quadrupole_coupling_size_MHz": 6.1, "highest_NQR_line_MHz": 5.49}, "N2": {"Vzz_1e21_V_per_m2": -8.79, "asymmetry": 0.52, "Vzz_axis": "at 52° to its shortest bond (to N)", "isotope": "14N", "quadrupole_coupling_size_MHz": 4.34, "highest_NQR_line_MHz": 3.82}, "N3": {"Vzz_1e21_V_per_m2": -12.3, "asymmetry": 0.56, "Vzz_axis": "along c", "isotope": "14N", "quadrupole_coupling_size_MHz": 6.08, "highest_NQR_line_MHz": 5.41}, "N4": {"Vzz_1e21_V_per_m2": -7.04, "asymmetry": 0.88, "Vzz_axis": "at 40° to its shortest bond (to C)", "isotope": "14N", "quadrupole_coupling_size_MHz": 3.48, "highest_NQR_line_MHz": 3.38}, "N5": {"Vzz_1e21_V_per_m2": -8.15, "asymmetry": 0.67, "Vzz_axis": "at 52° to its shortest bond (to N)", "isotope": "14N", "quadrupole_coupling_size_MHz": 4.03, "highest_NQR_line_MHz": 3.69}, "N6": {"Vzz_1e21_V_per_m2": -7.38, "asymmetry": 0.83, "Vzz_axis": "at 40° to its shortest bond (to C)", "isotope": "14N", "quadrupole_coupling_size_MHz": 3.65, "highest_NQR_line_MHz": 3.49}, "N7": {"Vzz_1e21_V_per_m2": -8.39, "asymmetry": 0.67, "Vzz_axis": "at 52° to its shortest bond (to N)", "isotope": "14N", "quadrupole_coupling_size_MHz": 4.14, "highest_NQR_line_MHz": 3.8}, "N8": {"Vzz_1e21_V_per_m2": -6.99, "asymmetry": 0.91, "Vzz_axis": "at 41° to its shortest bond (to C)", "isotope": "14N", "quadrupole_coupling_size_MHz": 3.46, "highest_NQR_line_MHz": 3.38}, "N9": {"Vzz_1e21_V_per_m2": -8.74, "asymmetry": 0.53, "Vzz_axis": "at 52° to its shortest bond (to N)", "isotope": "14N", "quadrupole_coupling_size_MHz": 4.32, "highest_NQR_line_MHz": 3.82}, "N10": {"Vzz_1e21_V_per_m2": -6.79, "asymmetry": 0.93, "Vzz_axis": "at 41° to its shortest bond (to C)", "isotope": "14N", "quadrupole_coupling_size_MHz": 3.36, "highest_NQR_line_MHz": 3.3}, "H1": {"Vzz_1e21_V_per_m2": 2.99, "asymmetry": 0.2, "isotope": "2H", "quadrupole_coupling_size_MHz": 0.207, "highest_NQR_line_MHz": 0.166}, "H2": {"Vzz_1e21_V_per_m2": 3.04, "asymmetry": 0.22, "isotope": "2H", "quadrupole_coupling_size_MHz": 0.21, "highest_NQR_line_MHz": 0.169}}}, "structure": {"cell": {"a": 5.99, "b": 8.557, "c": 17.68}, "sites": [["Cs", "4a", 0.093, 0.0759, 0.4633], ["Cs", "4a", 0.1029, 0.7235, 0.6648], ["C", "4a", 0.0626, 0.5692, 0.3883], ["C", "4a", 0.2258, 0.8073, 0.1792], ["N", "4a", 0.0072, 0.5275, 0.315], ["N", "4a", 0.0169, 0.3604, 0.6635], ["N", "4a", 0.0195, 0.8673, 0.1985], ["N", "4a", 0.0519, 0.4739, 0.448], ["N", "4a", 0.0645, 0.7226, 0.8513], ["N", "4a", 0.0945, 0.1112, 0.658], ["N", "4a", 0.1058, 0.5678, 0.5069], ["N", "4a", 0.1186, 0.7157, 0.4073], ["N", "4a", 0.1456, 0.7089, 0.4829], ["N", "4a", 0.2334, 0.3469, 0.6832], ["H", "4a", 0.1136, 0.3051, 0.3222], ["H", "4a", 0.1023, 0.5766, 0.2732]], "relaxed_in": "r²SCAN+rVV10", "starting_structure": "a measured one from the Crystallography Open Database"}, "ground_state": {"method": "r²SCAN+rVV10", "program": "dft", "energy_above_hull_meV_per_atom": 172, "magnetic_order": "none"}, "notes_on_the_results": {"notes": ["By Löwdin's projections, N1's p orbital along the axis of Vzz holds 1.70 electrons, and the two across it 1.14 each on average; N2's p orbital along the axis of Vzz holds 1.45 electrons, and the two across it 1.07 each on average; N3's p orbital along the axis of Vzz holds 1.70 electrons, and the two across it 1.14 each on average. These counts move charge from anions to cations, so they compare only between sites with like neighbours, and to about 0.03 electron. In our tests such counts followed large changes of a gradient, but not always those of about 10%.", "Where the asymmetry is near 1, Vzz's sign and axis say little."]}, "run_times": {"this_property": ["r²SCAN+rVV10 single point with electric field gradients (64 atoms, 60 k-points): 42 s on 16 vCPUs (AMD EPYC).", "r²SCAN+rVV10 single point (64 atoms, 60 k-points): 75 s on 16 vCPUs (AMD EPYC).", "Together these used 31 vCPU-minutes."]}}